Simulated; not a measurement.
{"material": "amorphous Si₆₂Mg₃₈ oxynitride with 55% N", "nominal_atomic_percent": {"Mg": 16.74, "N": 30.78, "O": 25.18, "Si": 27.31}, "how_its_cells_were_made": "The learned potential PET-MAD-S 1.6 cooled 6 melts of about 101 atoms (starting temperature 3500 to 4100 K) at 76 to 90 K/ps, with its pressure corrected to DFT's, to 45% of their starting temperature, and then to 300 K in a few ps. VASP, in r²SCAN+rVV10 without spin, then relaxed each glass's atoms and volume at 0 K. Springs kept the hot anions from pairing. So fast a quench leaves more disorder than a real glass has, and the composition may really crystallise or unmix.", "cell": "Number 3 of 6. One cell's values scatter about the glass's.", "atoms_in_the_cell": {"Mg": 16, "N": 30, "O": 25, "Si": 27}, "structure": {"method": "A learned potential's quench, last relaxed in r²SCAN+rVV10 by our DFT code.", "cubic_cell_side_angstrom": 10.349, "positions_angstrom": {"Mg": [[4.11, 9.5, 9.35], [7.24, 0.42, 9.87], [7.9, 0.25, 4.76], [9.31, 0.86, 2.36], [4.1, 6.4, 2.59], [3.44, 7.09, 7.43], [3.24, 0.43, 6.58], [0.11, 6.38, 6.34], [9.46, 0.44, 7.7], [9.18, 3.56, 0.18], [8.82, 7.4, 8.97], [6.13, 2.79, 2.13], [7.28, 5.37, 7.08], [0.54, 2.15, 5.28], [4.53, 5.39, 9.55], [5.26, 4.64, 4.71]], "N": [[1.0, 3.71, 9.4], [10.27, 7.67, 1.9], [9.3, 9.6, 6.02], [8.24, 6.09, 2.0], [8.23, 2.74, 8.91], [5.27, 8.97, 3.37], [5.4, 6.32, 1.07], [9.62, 5.77, 10.03], [7.01, 3.97, 0.67], [0.96, 3.51, 3.98], [7.97, 9.62, 2.77], [3.63, 3.76, 0.14], [4.42, 0.97, 4.95], [3.94, 7.56, 5.44], [6.25, 6.38, 4.25], [6.64, 8.77, 5.83], [6.42, 2.94, 4.11], [2.55, 7.73, 2.95], [3.02, 2.3, 8.09], [0.88, 4.84, 1.55], [5.01, 3.4, 6.32], [8.53, 6.97, 7.05], [1.25, 6.55, 8.18], [1.28, 9.92, 1.17], [0.01, 2.26, 7.16], [8.81, 7.45, 4.35], [6.0, 9.25, 0.5], [0.76, 0.83, 9.1], [7.93, 3.6, 6.3], [1.7, 2.4, 1.48]], "O": [[3.49, 0.92, 0.06], [6.72, 1.07, 6.16], [9.47, 2.75, 1.93], [2.08, 7.58, 0.27], [5.76, 0.81, 2.37], [1.66, 5.98, 4.97], [2.55, 8.85, 8.31], [3.19, 0.4, 2.65], [2.36, 3.74, 6.0], [0.01, 9.67, 3.61], [8.95, 1.88, 4.36], [7.25, 6.89, 10.0], [1.47, 0.44, 5.58], [9.02, 0.24, 0.42], [8.53, 4.68, 4.05], [4.76, 7.53, 9.11], [1.24, 8.21, 5.48], [4.88, 10.14, 7.66], [9.84, 4.75, 7.57], [10.35, 8.7, 9.4], [3.57, 4.78, 3.72], [6.21, 4.73, 8.62], [5.61, 2.15, 9.49], [7.54, 9.98, 8.16], [3.63, 5.15, 7.82]], "Si": [[6.76, 3.43, 9.39], [4.54, 0.21, 3.49], [5.81, 7.63, 0.01], [6.37, 9.56, 2.16], [7.0, 5.67, 0.89], [2.18, 4.46, 4.54], [5.58, 2.11, 5.42], [0.56, 3.36, 2.41], [3.58, 3.71, 7.09], [2.44, 7.45, 4.6], [8.31, 8.15, 5.92], [8.02, 3.26, 4.69], [1.54, 8.25, 1.72], [0.39, 5.25, 8.85], [3.94, 2.34, 9.61], [9.04, 3.26, 7.46], [9.26, 8.49, 3.05], [0.15, 10.19, 10.23], [6.35, 10.03, 7.02], [1.96, 3.81, 0.5], [2.38, 0.87, 1.35], [5.5, 7.9, 4.76], [7.88, 6.13, 3.71], [1.19, 2.26, 8.41], [0.44, 9.61, 5.23], [9.91, 6.08, 1.31], [1.48, 7.93, 9.1]]}}, "density": {"method": "The volume that VASP's r²SCAN+rVV10 gave after the learned potential's quench.", "known_error": "It was 4% from the measured density (root mean square) in 45 oxide glasses and dense films.", "g_per_cm3": 2.95}, "thermal_conductivity": {"method": "Calculated by the harmonic theory of Allen and Feldman, in r²SCAN+rVV10 without spin, by our plane-wave PAW DFT code. That relaxed the cell's atoms again at its volume, to 0.003 eV/Å, and found its force constants by perturbation theory, at 500 eV and Γ. They were interpolated to 4×4×4 wavevectors, with the long-ranged forces of the Born charges. A mode's diffusivity sums its couplings to the others by the heat flux, and we gave that sum's delta function a Gaussian's standard deviation of 1.6 meV, which is four spacings of the lower half of the modes. The modes have Bose–Einstein statistics, and the structure is frozen at every temperature. Anharmonicity, the long free paths of sound waves, any electrons' heat and a film's interfaces are left out.", "known_error": "It usually reads low, and it failed its check on films. For about 55 bulk oxide glasses at room temperature, it gave a median 0.8 of the measured value, and 0.65 to 1.1 for eight in ten. About a quarter of those were measured as diffusivities, which we multiplied by our own heat capacities. For 19 oxide and nitride films the median was 0.8 too, but that range was 0.5 to 1.6, and it predicted the changes between one laboratory's films no better than assuming none. In–Zn and In–Ga–Zn oxides read 0.45 to 0.75, and no oxide of Hf or Zr could be checked. Other temperatures are nearly unchecked, and the cold values can be much lower still, as Si₃N₄'s was at 100 K.", "at_300_k_w_per_m_k": 1.23, "along_x_y_and_z_at_300_k_w_per_m_k": [1.2, 1.29, 1.2], "by_temperature_w_per_m_k": {"100 K": 0.509, "150 K": 0.784, "200 K": 0.983, "250 K": 1.13, "300 K": 1.23, "400 K": 1.37, "500 K": 1.45, "600 K": 1.5}}, "dielectric_response": {"method": "Perturbation theory in r²SCAN+rVV10 by our DFT code, on a shifted 2×2×2 mesh, with the ions' part from the harmonic modes at Γ. One soft mode can dominate that part in a cell.", "known_error": "These weren't themselves checked against measurements. In 356 oxide cells both constants were a median 2% above those of a method in VASP, whose static constant erred by about 25% against measured oxides. That one was 1.6 to 1.8 times too high for five of nine films with much La or Zr, and only 0.4 to 0.6 of the four highest measured constants, those of Nb₂O₅, SrTa₂O₆, LaLuO₃ and a bismuth borate.", "electronic_dielectric_constant": 3.4, "static_dielectric_constant": 10.6, "mean_born_charges_e": {"Mg": 2.11, "N": -2.28, "O": -1.94, "Si": 3.08}}, "run_times": ["r²SCAN+rVV10 relaxation, perturbation theory with a field and Allen–Feldman sums in our DFT code (98 atoms): 345 s on 16 vCPUs (AMD EPYC)."]}